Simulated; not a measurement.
{"formula": "RbK2In3Br6", "space_group": "C2/m", "property": "effective masses", "method": {"name": "r²SCAN+rVV10 without spin–orbit coupling or phonons, as the bare bands' conductivity masses, averaged over each edge's carriers at 300 K", "program": "The DFT code and BoltzTraP2 26.3.1", "known_error": "We have no test on bands as narrow as its holes', whose masses depend strongly on the functional, and whose real carriers often hop as small polarons, while in our tests the electrons' masses of 12 semiconductors were 8% off HSE06's."}, "notes": ["A carrier's mass is the harmonic mean over directions.", "The distance to the next band is the least at one k-point, among the states within 0.1 eV of the edge.", "Spin–orbit coupling on its heavy atoms can change the masses markedly.", "Coordinates of k are in the reciprocal axes of the conventional cell.", "The remaining notes are on the crystal's structure and ground state.", "The gap of a halide in r²SCAN+rVV10 is typically 25 to 35% too narrow, by our tests."], "values": {"electron_mass_mₑ": 0.46, "electron_masses_by_direction_mₑ": {"at 20° from [101]": 0.39, "along b": 0.4, "at 21° from [10−1]": 0.66}, "electron_density_of_states_mass_mₑ": 0.45, "effective_density_of_conduction_states_at_300_K_per_cm3": 7.6e+18, "conduction_bottom_at": "zone-boundary point k = (1, 0, −0.5)", "distance_to_the_next_conduction_band_eV": 0.44, "hole_mass_mₑ": 7.5, "hole_masses_by_direction_mₑ": {"along b": 4.6, "at 5° from c": 6.7, "at 5° from the normal to the bc plane": 28}, "hole_density_of_states_mass_mₑ": 10, "effective_density_of_valence_states_at_300_K_per_cm3": 8.3e+20, "valence_top_at": "zone-boundary point k = (0.5, 0.5, −0.5)", "distance_to_the_next_valence_band_eV": 0.07}, "structure": {"cell": {"a": 20.391, "b": 4.663, "c": 9.387, "beta": 103.05}, "sites": [["Rb", "2a", 0, 0, 0], ["K", "4i", 0.3317, 0, 0.6602], ["In", "2c", 0, 0, 0.5], ["In", "4i", 0.3331, 0, 0.1664], ["Br", "4i", 0.1686, 0, 0.5864], ["Br", "4i", 0.1733, 0, 0.0967], ["Br", "4i", 0.4941, 0, 0.7408]], "relaxed_in": "r²SCAN+rVV10", "starting_structure": "a calculated one from the Alexandria database"}, "ground_state": {"method": "r²SCAN+rVV10", "program": "dft", "energy_above_hull_meV_per_atom": 53, "magnetic_order": "none"}, "run_times": {"this_property": ["r²SCAN+rVV10 single point with band energies, 5 runs (12 atoms, 25 k-points): from 7 s (bands at 46 k-points) to 24 s (bands at 173 k-points) on 16 vCPUs, summing to 73 s.", "BoltzTraP2, band interpolation and Boltzmann transport (12 atoms, 4 bands, 460 irreducible k-points): 4 s on 4 vCPUs (Intel Xeon).", "Together these used 20 vCPU-minutes."]}}